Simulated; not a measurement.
{"formula": "MgMn2Au8", "space_group": "C2/m", "property": "plasma frequency and Fermi velocity", "method": {"name": "r²SCAN", "program": "The DFT code and BoltzTraP2 26.3.1", "known_error": "In our tests on 28 metals, its plasma frequencies missed the measured ones by 13% in the median and were mostly too high, most of all in the magnets Fe and FeSn, at 1.7 and 2.6 times the measured."}, "notes": ["BoltzTraP2 interpolated the bands from 2577 irreducible k-points. The sums over the Fermi surface are at 300 K, without spin–orbit coupling. The plasma frequency is Drude's, unscreened. All electrons are taken to have one mean free path λ, which isn't calculated. Correlations that make electrons heavier are left out.", "These are the figures of the magnetic order that is given, and can change much with that order.", "The remaining notes are on the crystal's structure and ground state.", "r²SCAN can give a metal moments that are too large, or that the real one lacks, and can choose the wrong order."], "caution": "The crystal's structure or ground state is in some doubt; see the notes after the results.", "values": {"plasma_frequency_eV": 4.8, "rms_fermi_velocity_1e5_m_per_s": 7.16, "resistivity_times_mean_free_path_1e-16_ohm_m2": 16.4, "lowest_plasma_frequency_eV": 4.13, "highest_plasma_frequency_eV": 5.12, "resistivity_times_mean_free_path_along_best_axis_1e-16_ohm_m2": 14.3, "resistivity_times_mean_free_path_along_worst_axis_1e-16_ohm_m2": 21.5}, "structure": {"cell": {"a": 14.651, "b": 4.089, "c": 6.555, "beta": 107.27}, "sites": [["Mg", "2a", 0, 0, 0], ["Mn", "4i", 0.2764, 0, 0.3563], ["Au", "4i", 0.0997, 0, 0.451], ["Au", "4i", 0.1804, 0, 0.9109], ["Au", "4i", 0.3591, 0, 0.8091], ["Au", "4i", 0.4558, 0, 0.272]], "relaxed_in": "r²SCAN", "starting_structure": "a calculated one from the Alexandria database"}, "ground_state": {"method": "r²SCAN", "program": "dft", "energy_above_hull_meV_per_atom": 20, "magnetic_order": "antiferromagnetic"}, "notes_on_the_results": {"notes": ["The plasma frequency is 5.12 eV at 23° from c, 5.09 along b and 4.13 at 14° from [101], with a root mean square of 4.80. On their own k-mesh, these sums have 0.29 states per eV and atom at the Fermi level.", "The resistivity times λ is 14.3 × 10⁻¹⁶ Ω m² at 23° from c, 15.1 along b and 21.5 at 14° from [101], with a harmonic mean of 16.4.", "The remaining notes are on the crystal's structure and ground state.", "Against the structure on which the magnetic orders were first compared, the lowest one's relaxation strains the crystal by up to 1.1% and shifts atoms by up to 0.05 Å."]}, "run_times": {"this_property": ["r²SCAN single point with band energies, 13 runs (11 atoms, 576 k-points, spin-polarised): from 70 s (bands at 448 k-points) to 2.0 min (bands at 430 k-points) on 16 vCPUs (AMD EPYC), summing to 19 min.", "BoltzTraP2, band interpolation and Boltzmann transport, 4 runs (11 atoms, 10 bands): from 13 s (121 irreducible k-points) to 41 s (2,577 irreducible k-points) on 4 vCPUs (Intel Xeon), summing to 84 s.", "Together these used 5.3 vCPU-hours."]}}